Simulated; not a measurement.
{"formula": "Sr3In8", "space_group": "Immm", "property": "plasma frequency and Fermi velocity", "method": {"name": "r²SCAN", "program": "The DFT code and BoltzTraP2 26.3.1", "known_error": "In our tests on 28 metals, its plasma frequencies missed the measured ones by 13% in the median and were mostly too high, most of all in the magnets Fe and FeSn, at 1.7 and 2.6 times the measured."}, "notes": ["BoltzTraP2 interpolated the bands from 6064 irreducible k-points. The sums over the Fermi surface are at 300 K, without spin–orbit coupling. The plasma frequency is Drude's, unscreened. All electrons are taken to have one mean free path λ, which isn't calculated. Correlations that make electrons heavier are left out."], "values": {"plasma_frequency_eV": 3.8, "rms_fermi_velocity_1e5_m_per_s": 6.96, "resistivity_times_mean_free_path_1e-16_ohm_m2": 26.1, "lowest_plasma_frequency_eV": 1.72, "highest_plasma_frequency_eV": 4.51, "resistivity_times_mean_free_path_along_best_axis_1e-16_ohm_m2": 17.3, "resistivity_times_mean_free_path_along_worst_axis_1e-16_ohm_m2": 102}, "structure": {"cell": {"a": 4.785, "b": 4.868, "c": 29.049}, "sites": [["Sr", "2a", 0, 0, 0], ["Sr", "4j", 0.5, 0, 0.3542], ["In", "4i", 0, 0, 0.2507], ["In", "4i", 0, 0, 0.4519], ["In", "4j", 0.5, 0, 0.0945], ["In", "4j", 0.5, 0, 0.1907]], "relaxed_in": "r²SCAN", "starting_structure": "a calculated one from the Open Quantum Materials Database"}, "ground_state": {"method": "r²SCAN", "program": "dft", "energy_above_hull_meV_per_atom": 36, "magnetic_order": "none"}, "notes_on_the_results": {"notes": ["The plasma frequency is 4.51 eV along a, 4.47 along b and 1.72 along c, with a root mean square of 3.80. On their own k-mesh, these sums have 0.35 states per eV and atom at the Fermi level.", "The resistivity times λ is 17.3 × 10⁻¹⁶ Ω m² along a, 21.1 along b and 102 along c, with a harmonic mean of 26.1."]}, "run_times": {"this_property": ["r²SCAN single point with band energies, 13 runs (11 atoms, 128 k-points): from 10 s (bands at 57 k-points) to 84 s (bands at 2,154 k-points) on 16 vCPUs (AMD EPYC), summing to 9.2 min.", "BoltzTraP2, band interpolation and Boltzmann transport, 5 runs (11 atoms, 6 bands): from 3 s (57 irreducible k-points) to 21 s (2,154 irreducible k-points) on 4 vCPUs (Intel Xeon), summing to 40 s.", "BoltzTraP2, band interpolation and Boltzmann transport (11 atoms, 6 bands, 6,064 irreducible k-points): 3.8 min on 32 vCPUs (AMD EPYC).", "Together these used 4.5 vCPU-hours."]}}